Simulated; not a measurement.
{"formula": "Rh0.5Hf0.5Sn", "space_group": "P2_13", "property": "random alloy", "of": {"alloy": "Rh1-xHfxSn", "x": 0.5}, "method": {"name": "r²SCAN on a special quasirandom cell of 64 atoms, at 0 K and without the entropy of mixing", "program": "The DFT code, and icet 4.0 for the arrangement", "known_error": "We have no test on such alloys, and in our tests on eight alloys of two metals, the mixing energy missed the measured or fitted one by 17 meV per atom on average, and by 48 in Cu–Au."}, "notes": ["Neither end member was found to have moments, and the cell was calculated without spin.", "The formation energy is relative to hcp Hf, fcc Rh and grey Sn.", "r²SCAN puts grey tin, the reference for Sn, about 0.1 eV per atom too far below white tin, the metal (against the real difference in Mehl et al., arXiv:2010.07168). So a metal's formation energy can be about 0.1 eV too high for each Sn atom, as our fit to measured intermetallics also finds, with a wide scatter. That changes its energy above the hull only where elemental Sn is a competing phase."], "caution": "Some of these results are doubtful; see the notes after them.", "structure": {"cell": {"a": 5.485}, "sites": [[{"Rh": 0.5, "Hf": 0.5}, "4a", 0.1176, 0.1176, 0.1176], ["Sn", "4a", 0.4106, 0.4106, 0.4106]], "relaxed_in": "r²SCAN", "starting_structure": "one between the relaxed RhSn and HfSn, both begun in the structure of RhSn, which is a measured one from the Crystallography Open Database"}, "values": {"mixing_energy_meV_per_atom": 34.0, "interaction_parameter_eV_per_shared_site": 0.272, "formation_energy_eV_per_atom": -0.344, "density_g_per_cm3": 10.48, "volume_Å3_per_atom": 20.55, "volume_above_vegards_law_percent": 4.9}, "ground_state": {"method": "r²SCAN", "program": "dft", "energy_above_hull_meV_per_atom": 235}, "notes_on_the_results": {"notes": ["The cell didn't keep the structure that is given, since its atoms moved up to 1.2 Å from their sites and it was strained by 5%, so its values are those of a distorted form.", "Among measured and predicted phases the hull is of HfRhSn (P-62c) and Sn, and lies 201 meV per atom below the end members in this structure, from which the mixing energy is taken.", "The mixing energy takes the end members on the cell's own k-points, and would be 34.2 meV per atom with them on their usual meshes. In our tests on small cells of metals, the k-points left errors of up to 4 meV per atom in the mixing energy.", "The structure is the supercell's average, in RhSn's symmetry, and the atoms lie up to 1.18 Å from its sites. A learned potential took the relaxation's first steps, and DFT finished it."]}, "run_times": {"this_property": ["r²SCAN single point, 5 runs (8 atoms): from 8 s (250 k-points, spin-polarised, light settings) to 19 s (686 k-points) on 4 vCPUs, summing to 57 s.", "r²SCAN relaxation (8 atoms, 250 k-points, 4 steps): 11 s on 4 vCPUs (Intel Xeon).", "r²SCAN single point with band energies, 2 runs (8 atoms, 432 k-points): 7 s (bands at 6 k-points) and 33 s (bands at 100 k-points) on 4 vCPUs.", "r²SCAN single point with band energies (8 atoms, 432 k-points, bands at 295 k-points): 16 s on 16 vCPUs (Intel Xeon).", "r²SCAN single point with density of states (8 atoms, 128 k-points, 1,024-point k-mesh for the density of states): 12 s on 4 vCPUs (Intel Xeon 6975P-C).", "r²SCAN+SOC single point with density of states (8 atoms, 128 k-points, 1,024-point k-mesh for the density of states): 28 s on 4 vCPUs (Intel Xeon 6975P-C).", "r²SCAN+SOC single point with band energies (8 atoms, 128 k-points, bands at 8 k-points): 17 s on 4 vCPUs (AMD EPYC).", "The learned potential PET-MAD, first guess at the structure, which DFT may not use (8 atoms): 11 s on 4 vCPUs (Intel Xeon).", "r²SCAN single point, 9 runs (8 atoms): from 9 s (256 k-points, light settings) to 2.3 min (768 k-points) on 4 vCPUs (AMD EPYC), summing to 5.2 min.", "r²SCAN single point, 6 runs: from 15 s (16 atoms, 5×5×5 k-mesh, spin-polarised, light settings) to 6.3 min (64 atoms, 96 k-points) on 16 vCPUs (AMD EPYC), summing to 8.0 min.", "r²SCAN relaxation (8 atoms, 250 k-points, 4 steps): 22 s on 4 vCPUs (AMD EPYC).", "r²SCAN relaxation (64 atoms, 36 k-points, 5 steps): 5.6 min on 16 vCPUs (AMD EPYC).", "r²SCAN single point with band energies (8 atoms, 250 k-points, bands at 98 k-points): 33 s on 4 vCPUs (AMD EPYC).", "The learned potential PET-MAD, relaxations of the shaken end members, with the choice of their supercell (64 atoms): 19 s on 4 vCPUs (Intel Xeon).", "icet and the learned potential PET-MAD, search for a special quasirandom structure, and its relaxation to start DFT from (64 atoms): 60 s on 4 vCPUs (Intel Xeon).", "r²SCAN relaxation, unconverged (64 atoms, 36 k-points, 6 steps): 9.1 min on 16 vCPUs (AMD EPYC).", "Together these used 6.8 vCPU-hours.", "Of these, the runs added for a random alloy's supercell (methods run: r²SCAN, a learned potential) used 6.7 vCPU-hours.", "A calculation may also rest on runs that weren't added for it.", "Its runs, timed or not, include those on its pure end members."]}}